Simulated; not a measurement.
{"formula": "BaMn2O(PO4)2", "space_group": "C2", "property": "surface energy and band edges", "of": {"face": "(1 1 2)", "terminations": ["O, with O at 0.31 Å, O at 0.61 Å and P at 1.02 Å beneath it as cut", "O, with MnO3P at 0.49 Å beneath it as cut"]}, "method": {"name": "r²SCAN+U (U = 1.7 eV on Mn) on a slab", "program": "dft"}, "notes": ["The cut breaks 6.3 Ba–O (2.85 to 3.30 Å), 4.8 Mn–O (1.81 to 1.99 Å) and 1.6 P–O (1.57 Å) bonds per nm², for the two new faces together.", "The slab's two sides differ, so its energy and stress are their means, and any pair of numbers is in the order of the terminations.", "With a U, the d or f electrons at a face may have several states, and no other was sought.", "The slab is bare and stoichiometric. A learned potential (PET-OMat) chose its cut.", "The remaining notes are on the crystal's structure and ground state.", "In our tests on oxides, the gap in r²SCAN with a U missed measured ones by 0.5 eV on average, and was about as often too wide as too narrow.", "r²SCAN+U can choose the wrong magnetic order, or give one to a crystal that really has none."], "caution": "Some of these results are doubtful; see the notes after them.", "structure": {"cell": {"a": 8.942, "b": 4.941, "c": 8.478, "beta": 94.84}, "sites": [["Ba", "2a", 0, 0, 0], ["Mn", "4c", 0.1456, 0.4986, 0.6187], ["P", "4c", 0.1659, 0.4821, 0.2549], ["O", "2b", 0, 0.6779, 0.5], ["O", "4c", 0.0061, 0.4435, 0.7853], ["O", "4c", 0.2126, 0.3465, 0.4185], ["O", "4c", 0.2009, 0.787, 0.2568], ["O", "4c", 0.2527, 0.8309, 0.8671]], "relaxed_in": "r²SCAN+U (U = 1.7 eV on Mn)", "starting_structure": "a calculated one from the Materials Project", "slab": {"atoms": 84, "thickness_A": 17.8, "surface_cell": {"a": 5.11, "b": 12.38, "gamma": 94.4}}}, "values": {"mean_surface_energy_J_per_m2": null, "ionisation_energy_eV": null, "electron_affinity_eV": null}, "ground_state": {"method": "r²SCAN+U", "program": "dft", "energy_above_hull_meV_per_atom": 30, "magnetic_order": "ferromagnetic", "kind_of_order_is_decided_in_this_method": false}, "notes_on_the_results": {"notes": ["As cut, the slab has an electric field inside, from a polar cut or from charge that passes between its sides, and it wasn't relaxed. Another termination of this face needn't have one. Such a field tilts a slab's levels, and makes its energy depend on its thickness. So its figures are unreliable, and none is given as a value.", "The remaining notes are on the crystal's structure and ground state.", "The magnetic order is undecided, since the lowest states are too close to rank with confidence."], "on_the_method": {"known_error": "None applies, since it gives no value."}}, "run_times": {"this_property": ["The learned potential PET-OMat, first guess at the structure, which DFT may not use (14 atoms): 12 s on 4 vCPUs (AMD EPYC).", "The learned potential PET-OMat, screening and relaxations of candidate slabs, 4 runs (at most 96 atoms): from 98 s (1 face) to 8.7 min (14 faces) on 16 vCPUs, summing to 18 min.", "r²SCAN+U relaxation in a fixed cell, 7 runs (spin-polarised): from 23 s (14 atoms, 80 k-points, 6 steps) to 3.8 min (84 atoms, 4 k-points, cell with vacuum, 8 steps) on 16 vCPUs (AMD EPYC), summing to 12 min.", "r²SCAN+U single point, 4 runs (14 atoms, spin-polarised): from 35 s (80 k-points) to 46 s (72 k-points) on 4 vCPUs (AMD EPYC), summing to 2.7 min.", "r²SCAN+U single point, 16 runs (spin-polarised): from 25 s (14 atoms, 162 k-points) to 23 min (84 atoms, 55 k-points, cell with vacuum) on 16 vCPUs (AMD EPYC), summing to 64 min.", "r²SCAN+U single point with band energies (84 atoms, 18 k-points, bands at 22 k-points, spin-polarised, cell with vacuum): 5.1 min on 16 vCPUs (AMD EPYC).", "r²SCAN+U single point with band energies (14 atoms, 50 k-points, bands at 1 k-point, spin-polarised): 18 s on 4 vCPUs (AMD EPYC).", "HSE06 single point with band energies (14 atoms, 50 k-points, bands at 4 k-points, spin-polarised): 40 s on 16 vCPUs (AMD EPYC).", "HSE06 single point, unfinished (56 atoms, 8 k-points, spin-polarised, cell with vacuum): 13 h on 16 vCPUs (AMD EPYC).", "Together these used 227 vCPU-hours.", "These runs were for 6 cuts of its faces together."]}}